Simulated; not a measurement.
{"what": "the Si 2p XPS line, atom by atom", "series": ["the Si 2p line in this stack, by the atom's bonds and depth, with typical atoms of the commonest and the most unlike bondings", "the Si 2p line of a film, from that of the Si beside it, by the film", "the Si 2p line of Si in each bonding at an interface, from that of the Si there, by the stack"], "stack": "HfSiO₄ on Si(001)", "model": "The clean cell has 234 atoms and is 10.9 × 10.9 Å in the plane. It repeats 17 Å of Si and 16 Å of amorphous HfSiO₄, with no vacuum. The cell is a periodic stack of 17 Å of Si(001), at its own r²SCAN lattice in the plane, and 16 Å of amorphous HfSiO₄, of about 5.5 g/cm³. The channel's two faces have 24 Si–O and 4 Si–H bonds, and 2 Si–Si between their own atoms. The film has just enough oxygen to close every shell. The learned potentials NEP89 and PET-MAD melted the film and cooled it over about 160 ps, with restraints that kept the faces' chosen bonds, the layers and a small dipole, and kept it from crystallising. It was chosen from several such quenches for a clean gap and a weak field in the channel, in r²SCAN. r²SCAN made and undid 24 defects in it, to let it settle, and relaxed its atoms and its period. A real interface has many local structures, and this is only one model.", "method": "XPS binding energies by ΔSCF in VASP 6.6.1, with plane waves to 420 eV and PAW potentials, in the screened hybrid HSE06, the meta-GGA r²SCAN and the GGA PBEsol, each self-consistent. A binding energy is the total energy with one core electron taken from one atom, less the ground state's, with the atoms held. The valence electrons relax about the hole. The hole is spherical and has no spin, and the other core electrons are frozen, so there are no multiplets, spin–orbit splittings, satellites or widths. The structures were relaxed beforehand in our DFT code's HSE06. The runs have the one k-point (¼, ¼, ¼). The electron leaves the cell, and the hole's periodic images are removed by this study's own solution of Komsa and Pasquarello's model, with the layers' calculated optical permittivities. That leaves a lone hole at its nearest interface, with the thick layer on each side going on for ever, and with any layer of under 8.5 Å between them as it is. No layer has free carriers. The PAW files are H, Hf_sv_GW, O and Si_GW. VASP's warning from BRMIX comes once, as a charged cell's run starts from neutral atoms' densities, and is harmless there. Where mixing didn't settle, a run went on by direct minimisation, and any error from FEXCP is that first try's.", "known_errors": "Against measurements, this study's HSE06 values (r²SCAN's at metals) were off on average by 0.32 eV (28.4%) in 55 shifts of atoms at interfaces or defects (with the right sign in 50 of the 51 of 0.3 eV or more), 0.33 eV (12.1%) in 16 shifts between layers (with the right sign in 16 of the 16 of 0.3 eV or more) and 0.42 eV (42% of a typical shift of 1 eV) in 38 lines counted from another element's or from a metal's Fermi level. Our marks are 25% with nine right signs in ten for each of the first two groups, and 0.5 eV for the third. By those, the first misses. Without GeO₂'s values, whose miss led us to change Ge's PAW file, the first group was 0.29 eV (26.6%) off, and the first misses. 49 more measured values have no calculated one. A measured peak's assignment to a bonding is itself often inferred, and some were measured on another shell, as Ga's and Ge's 3d. Of the shifts in the first two groups, Si's 36 were 0.20 eV (10.8%) off. As a test of the frozen core, HSE06's shifts between gas molecules were set against all-electron ΔSCF in PySCF: Si 2p was, on average over 5 shifts, 0.26 eV (12%) too large. In r²SCAN, a cell of twice the area moved six shifts in three clean stacks by up to 0.04 eV (4% of a shift of 1 eV), and a 4 × 4 mesh of k-points by up to 0.01. A shift between two layers includes this model's interface dipole. Its error can only be judged from the band offsets, which have the functional's own error too.", "conventions": "A shift is positive where the binding energy is higher, and counts from a layer's mean line in the clean stack: Si 2p from that of the Si. A mean line is that of the layer's regular inner atoms, with their mean initial state and the mean screening of up to three of them. A shift's initial-state part is that of the core's Kohn–Sham level in the ground state, and its final-state part is the rest, which comes from how the hole is screened. Each binding energy is calculated as a difference from the same line in a gas, and put on an absolute scale by the measured Si 2p at 107.3 eV in SiH₄ (as given in Ozaki, arXiv:1607.05544, 2016). A shift uses no measured value. The valence edge of Si is its bulk's, at the layer's middle in the clean stack, in each functional's own bands, and a crystal's includes spin–orbit coupling. Its distance from this cell's last filled level is our DFT code's, with r²SCAN's for PBEsol. A measurement from the Fermi level is higher by that level's height over the edge. An IAO charge is an atom's charge in our DFT code's intrinsic atomic orbitals, in HSE06, without the hole. Atoms keep their numbers in the clean stack. A depth counts from the plane that divides two layers, which an interface's own atoms can lie on either side of. Interface 1 is the upper (001) face of Si under HfSiO₄. Interface 2 is the lower (001) face of Si under HfSiO₄.", "mean_lines": [{"line": "Si 2p", "layer": "Si", "inner_atoms": 71, "of_which_a_hole_counts_in_the_mean": 1, "shift_eV": "the zero", "Si 2p binding energy from the valence edge of Si, eV": {"HSE06": 99.15, "r²SCAN": 99.3, "PBEsol": 99.62}, "standard_deviation_of_their_initial_state_shifts_in_PBEsol_eV": 0.08, "slope_of_the_layer's_initial_state_shifts_along_z_in_PBEsol_eV_per_nm": 0.09, "part of the line that is screening by the other layers, in the continuum model, eV": 0.02}, {"line": "Si 2p", "layer": "amorphous HfSiO₄", "inner_atoms": 17, "of_which_a_hole_counts_in_the_mean": 3, "shift_eV": {"HSE06": 3.39, "r²SCAN": 3.46, "PBEsol": 3.1}, "Si 2p binding energy from the valence edge of Si, eV": {"HSE06": 102.54, "r²SCAN": 102.76, "PBEsol": 102.71}, "standard_deviation_of_their_initial_state_shifts_in_PBEsol_eV": 0.26, "slope_of_the_layer's_initial_state_shifts_along_z_in_PBEsol_eV_per_nm": 0.19, "part of the line that is screening by the other layers, in the continuum model, eV": -0.15}], "atoms_with_a_hole": [{"atom": "Si50", "place": "8.6 Å into the Si from interface 1", "bonds_angstrom": {"Si44": 2.351, "Si41": 2.352, "Si59": 2.359, "Si58": 2.361}, "iao_charge": 0.0, "Si 2p shift, eV": {"HSE06": -0.01, "r²SCAN": -0.01, "PBEsol": -0.01}, "parts_of_PBEsol's_shift_eV": {"initial_state": -0.01, "final_state": 0.0}}, {"atom": "Si103", "place": "0.6 Å into the Si from interface 1", "bonds_angstrom": {"H114": 1.483, "Si92": 2.338, "Si93": 2.344, "Si104": 2.385}, "iao_charge": 0.06, "Si 2p shift, eV": {"HSE06": -0.03, "r²SCAN": -0.02, "PBEsol": -0.07}, "parts_of_PBEsol's_shift_eV": {"initial_state": -0.27, "final_state": 0.2}}, {"atom": "Si98", "place": "0.4 Å into the Si from interface 1", "bonds_angstrom": {"O109": 1.616, "O107": 1.677, "Si89": 2.367, "Si90": 2.402}, "iao_charge": 1.04, "Si 2p shift, eV": {"HSE06": 1.64, "r²SCAN": 1.68, "PBEsol": 1.46}, "parts_of_PBEsol's_shift_eV": {"initial_state": 0.86, "final_state": 0.6}}, {"atom": "Si132", "place": "5.9 Å into the amorphous HfSiO₄ from interface 1", "bonds_angstrom": {"O149": 1.599, "O232": 1.625, "O169": 1.627, "O177": 1.642}, "iao_charge": 1.79, "Si 2p shift, eV": {"HSE06": 3.39, "r²SCAN": 3.47, "PBEsol": 3.1}, "parts_of_PBEsol's_shift_eV": {"initial_state": 1.1, "final_state": 2.0}}, {"atom": "Si175", "place": "7.6 Å into the amorphous HfSiO₄ from interface 1", "bonds_angstrom": {"O149": 1.605, "O187": 1.616, "O153": 1.625, "O136": 1.63}, "iao_charge": 1.79, "Si 2p shift, eV": {"HSE06": 3.18, "r²SCAN": 3.27, "PBEsol": 2.91}, "parts_of_PBEsol's_shift_eV": {"initial_state": 0.85, "final_state": 2.06}}, {"atom": "Si228", "place": "3.2 Å into the amorphous HfSiO₄ from interface 2", "bonds_angstrom": {"O180": 1.577, "O210": 1.626, "O148": 1.645, "O161": 1.697}, "iao_charge": 1.74, "Si 2p shift, eV": {"HSE06": 3.61, "r²SCAN": 3.66, "PBEsol": 3.28}, "parts_of_PBEsol's_shift_eV": {"initial_state": 1.49, "final_state": 1.79}}, {"atom": "Si5", "place": "0.4 Å into the Si from interface 2", "bonds_angstrom": {"O123": 1.622, "Si12": 2.38, "Si8": 2.411, "Si13": 2.449}, "iao_charge": 0.64, "Si 2p shift, eV": {"HSE06": 0.83, "r²SCAN": 0.83, "PBEsol": 0.73}, "parts_of_PBEsol's_shift_eV": {"initial_state": 0.47, "final_state": 0.26}}, {"atom": "Si2", "place": "0.7 Å into the Si from interface 2", "bonds_angstrom": {"H120": 1.476, "O117": 1.648, "Si9": 2.318, "Si10": 2.32}, "iao_charge": 0.67, "Si 2p shift, eV": {"HSE06": 0.83, "r²SCAN": 0.88, "PBEsol": 0.73}, "parts_of_PBEsol's_shift_eV": {"initial_state": 0.16, "final_state": 0.57}}, {"atom": "Si10", "place": "1.8 Å into the Si from interface 2", "bonds_angstrom": {"Si2": 2.32, "Si21": 2.347, "Si20": 2.369, "Si7": 2.396}, "iao_charge": -0.16, "Si 2p shift, eV": {"HSE06": -0.21, "r²SCAN": -0.21, "PBEsol": -0.2}, "parts_of_PBEsol's_shift_eV": {"initial_state": -0.29, "final_state": 0.09}}], "agreement_of_the_functionals_on_those_shifts": {"margin": 0.1, "all methods": {"on_each_atom's_sign": {"agree": 7, "disagree": 0, "too_close_to_tell": 2}, "on_each_pair's_order": {"agree": 34, "disagree": 0, "too_close_to_tell": 2}}, "r²SCAN against HSE06": {"on_each_atom's_sign": {"agree": 7, "disagree": 0, "too_close_to_tell": 2}, "on_each_pair's_order": {"agree": 34, "disagree": 0, "too_close_to_tell": 2}, "mean_difference": 0.0356, "mean_absolute_difference_as_percent_of_the_mean_size": 2.3, "mean_absolute_difference_in_changes_between_atoms_as_percent_of_their_mean_size": 2.3}, "PBEsol against HSE06": {"on_each_atom's_sign": {"agree": 7, "disagree": 0, "too_close_to_tell": 2}, "on_each_pair's_order": {"agree": 34, "disagree": 0, "too_close_to_tell": 2}, "mean_difference": -0.144, "mean_absolute_difference_as_percent_of_the_mean_size": 9.6, "mean_absolute_difference_in_changes_between_atoms_as_percent_of_their_mean_size": 8.5}}, "PBEsol's initial-state shifts of all the Si atoms, with no hole": [{"layer": "Si", "bonded_to": "two Si, one H and one O", "atoms": 2, "mean_eV": 0.23, "range_eV": [0.16, 0.31]}, {"layer": "Si", "bonded_to": "three Si and one H", "atoms": 2, "mean_eV": -0.27, "range_eV": [-0.27, -0.27]}, {"layer": "Si", "bonded_to": "two O and two Si", "atoms": 10, "mean_eV": 0.86, "range_eV": [0.52, 1.3]}, {"layer": "Si", "bonded_to": "three Si and one O", "atoms": 2, "mean_eV": 0.54, "range_eV": [0.47, 0.61]}, {"layer": "Si", "bonded_to": "four Si", "atoms": 88, "mean_eV": -0.04, "range_eV": [-0.54, 0.23]}, {"layer": "amorphous HfSiO₄", "bonded_to": "four O", "atoms": 18, "mean_eV": 1.15, "range_eV": [0.81, 1.92]}, {"layer": "amorphous HfSiO₄", "bonded_to": "five O", "atoms": 1, "mean_eV": 1.66}], "median minutes for one hole on 32 CPUs, with each functional starting from the last one's orbitals": {"PBEsol": 4.1, "r²SCAN": 5.3, "HSE06": 24.5}, "run_times": ["single points of the ground state in VASP, in PBEsol, then r²SCAN, then HSE06 (234 atoms): 3,234 s on 32 vCPUs (Intel Xeon).", "single points with a core hole in VASP, in PBEsol, then r²SCAN, then HSE06, 9 runs (234 atoms): 1,469 to 2,462 s each on 32 vCPUs (AMD EPYC, Intel Xeon)."]}